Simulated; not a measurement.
{"formula": "ZrTi2Ge", "space_group": "Cmcm", "property": "Bader charges", "method": {"name": "r²SCAN, with Bader's analysis of the density", "program": "our DFT code", "known_error": "In our tests on over 100 crystals, our DFT code's and VASP's mean charges of an element differed by 0.01 e in the median, and by about 0.3 e at most, in perchlorates, where our DFT code's match a calculation with all the electrons."}, "notes": ["A Bader charge is not an oxidation state: in a salt it's usually smaller, and in an alloy it also counts how the atoms share the space.", "Our own script averages the atoms' charges, and gives any maximum of the density on a bond between two like atoms of a non-metal or metalloid to those atoms.", "Electrons between the atoms, as in an electride, count as an atom's unless the density has a maximum there."], "caution": "The crystal's structure or ground state is in some doubt; see the notes after the results.", "structure": {"cell": {"a": 3.533, "b": 10.263, "c": 8.018}, "sites": [["Zr", "4c", 0, 0.056, 0.25], ["Ti", "8f", 0, 0.3623, 0.0406], ["Ge", "4c", 0, 0.7688, 0.25]], "relaxed_in": "r²SCAN", "starting_structure": "a calculated one from the Alexandria database"}, "values": {"mean_charges_e": {"Zr": 0.88, "Ti": 0.61, "Ge": -2.11}, "mean_basin_volumes_Å3": {"Zr": 18.3, "Ti": 15.1, "Ge": 24.2}}, "ground_state": {"method": "r²SCAN", "program": "our DFT code", "energy_above_hull_meV_per_atom": 95, "magnetic_order": "none"}, "notes_on_the_results": {"notes": ["The remaining notes are on the crystal's structure and ground state.", "Another structure of this formula, one from Alexandria in space group Cmcm too but with its atoms arranged differently, lies 91 meV per atom below the crystal."]}, "run_times": {"this_property": ["Our DFT code, r²SCAN single point with Bader charges (8 atoms, 600 k-points): 61 s on 4 vCPUs (Intel Xeon)."]}}